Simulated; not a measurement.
{"formula": "CrCl3", "space_group": "C2/m", "property": "the gap and the moments in a hybrid functional", "method": {"name": "a hybrid functional, starting from the crystal as relaxed in r²SCAN+U+rVV10 (U = 1 eV on Cr)", "program": "dft", "settings": {"hybrid": "B3LYP"}, "run_in": "B3LYP", "as_run": ["The DFT code calculated the crystal as relaxed in r²SCAN+U+rVV10, with no atom moved and in its magnetic order, in B3LYP, which has 20% exact exchange at every range, with parameters fitted to molecules."], "in_general": "Bands and any moments are made self-consistent in the hybrid from the ground state's magnetic order, with atoms held and without spin–orbit coupling. The less a crystal screens, the more exact exchange it needs. In our tests against 125 nonmagnetic solids' measured gaps, HSE06 was mostly nearer where PBE0 gave under 5 eV, which averaged 0.5 too wide. PBE0 was nearer above. Beyond 6.5 eV both fell short. The DFT code gives the levels and the moments, and our own scripts find the band edges among them.", "caveats": ["An early structure has it in P3₂12. This is the accepted one at room temperature, in C2/m."]}, "structure": {"cell": {"a": 5.976, "b": 10.345, "c": 6.086, "beta": 108.55}, "sites": [["Cr", "4g", 0, 0.1666, 0], ["Cl", "4i", 0.2211, 0, 0.2331], ["Cl", "8j", 0.251, 0.3236, 0.2307]], "relaxed_in": "r²SCAN+U+rVV10 (U = 1 eV on Cr)", "starting_structure": "a calculated one from the Materials Project"}, "values": {"band_gap_by_B3LYP_in_eV": 4.1}, "notes_on_the_results": {"notes": ["The DFT code calculated the crystal as relaxed in r²SCAN+U+rVV10, with no atom moved and in its magnetic order, in B3LYP, which has 20% exact exchange at every range, with parameters fitted to molecules.", "Band gap (B3LYP): 4.10 eV, indirect, from the zone-boundary point k = (0, 1, 0) to a point near k = (0.14, 1, 0.36). Both edges belong to the majority spin. The least direct gap within one spin is 4.16 eV, at the zone-boundary point k = (0, 1, 0). r²SCAN+U+rVV10's own gap is 2.58 eV, and its least direct gap within one spin is 2.66 eV. Here k is in the reciprocal axes of the conventional cell.", "Moments in B3LYP: Cr 2.73 (2.74 before) μB, with a net moment of 3.00 μB per formula unit."]}, "run_times": {"this_calculation": ["B3LYP single point with band energies (8 atoms, 36 k-points, bands at 7 k-points, spin-polarised): 31 s on 16 vCPUs (AMD EPYC)."]}}